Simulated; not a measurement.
{"formula": "Li2CuTaSe4", "space_group": "P-42m", "property": "relaxed structure and formation energy", "method": {"name": "r²SCAN+rVV10", "program": "dft"}, "notes": ["A learned potential took the relaxation's first steps, and DFT finished it. No distortion of lower symmetry was looked for, except any that an order of spins or orbitals brings, so the crystal may be unstable against one.", "The values with spin–orbit coupling rest on a further run, with no atom moved. All the others leave it out.", "The hull is built from a list of measured and predicted phases of these elements, in the same method. Most of those were relaxed by a learned potential and then loosely by DFT, which in a few left the potential's cell as it was.", "In our tests the cohesive energies of 22 transition metals missed by 0.4 eV per atom on average, and a compound carries its elements' errors in proportion.", "The formation energy is relative to bcc Li, fcc Cu, bcc Ta and trigonal Se.", "Our list of phases has no other structure of this formula, so none was compared.", "r²SCAN+rVV10 puts Cu's and Ag's filled d levels too high, so such a compound's gap is typically 0.6 to 1.1 eV too narrow, and can close."], "structure": {"cell": {"a": 6.168, "c": 5.592}, "sites": [["Li", "2e", 0.5, 0, 0], ["Cu", "1b", 0.5, 0.5, 0.5], ["Ta", "1d", 0.5, 0.5, 0], ["Se", "4n", 0.2727, 0.2727, 0.247]], "relaxed_in": "r²SCAN+rVV10", "before_relaxation": {"source": "a calculated one from the Open Quantum Materials Database", "space_group": "P-42m", "cell": {"a": 6.124, "c": 5.652}, "sites": [["Li", "2e", 0.5, 0, 0], ["Cu", "1b", 0.5, 0.5, 0.5], ["Ta", "1d", 0.5, 0.5, 0], ["Se", "4n", 0.2694, 0.2694, 0.2459]]}}, "values": {"formation_energy_eV_per_atom": -0.938, "energy_above_hull_meV_per_atom": 38, "cohesive_energy_eV_per_atom": 4.25, "band_gap_eV": 2.08, "gap_is_direct": false, "least_direct_gap_eV": 2.43, "density_g_per_cm3": 4.48, "volume_Å3_per_atom": 26.59, "magnetic_order": "none", "formation_energy_with_spin_orbit_eV_per_atom": -0.937, "band_gap_with_spin_orbit_eV": 2.06, "least_direct_gap_with_spin_orbit_eV": 2.39, "dimensions_of_bonding": 3, "is_polar": false, "nearest_neighbours_Å": {"Ta–Se": 2.42, "Cu–Se": 2.44, "Li–Se": 2.59}, "neighbours": {"Li": "4 Se at 2.59 Å and 2 Ta at 3.08 Å [LiSe₄ tetrahedron, angles 99 to 116°]", "Cu": "4 Se at 2.44 Å and 2 Ta at 2.80 Å [CuSe₄ tetrahedron]", "Ta": "4 Se at 2.42 Å, 2 Cu at 2.80 Å and 4 Li at 3.08 Å [TaSe₄ tetrahedron]", "Se": "1 Ta at 2.42 Å, 1 Cu at 2.44 Å and 2 Li at 2.59 Å"}, "lowest_mixture_of_other_formulas": [{"formula": "Li3TaSe4", "space_group": "C2/c", "share_of_atoms": 0.667, "formation_energy_eV_per_atom": -1.181, "structure_is_by_analogy": true}, {"formula": "Cu3TaSe4", "space_group": "P-43m", "share_of_atoms": 0.333, "formation_energy_eV_per_atom": -0.567, "structure_is_from": "the Materials Project"}], "energy_above_that_mixture_meV_per_atom": 38}, "notes_on_the_results": {"notes": ["Through its 4 Se, Li shares edges with 2 Ta, and corners with 4 Li (Li–Se–Li 115°) and 4 Cu. Through its 4 Se, Cu shares edges with 2 Ta, and corners with 8 Li. Through its 4 Se, Ta shares edges with 4 Li and 2 Cu.", "No moments survive from a start with parallel spins.", "The band gap is indirect, from R to Z. The least direct gap lies at Z."], "on_the_method": {"known_error": "On compounds with a large volume per atom in our tests, it missed measured formation enthalpies by 0.06 eV per atom and volumes by 1.7% on average. Its competing phases and elements may have used any of our builds. Put on one zero, their energies agreed within 0.13 meV per atom in nine of ten, but about one magnetic run in fifty ended in another state."}}, "run_times": {"relaxation_and_ground_state": ["The learned potential PET-MAD, first guess at the structure, which DFT may not use (8 atoms): 13 s on 4 vCPUs (Intel Xeon).", "r²SCAN+rVV10 single point, 3 runs (8 atoms): from 9 s (36 k-points) to 19 s (180 k-points) on 4 vCPUs (Intel Xeon), summing to 41 s.", "r²SCAN+rVV10 relaxation (8 atoms, 48 k-points, 6 steps): 17 s on 4 vCPUs (Intel Xeon).", "r²SCAN+rVV10 single point with band energies, 3 runs (8 atoms, 48 k-points): from 9 s (bands at 6 k-points) to 15 s (bands at 54 k-points) on 4 vCPUs (Intel Xeon), summing to 38 s.", "r²SCAN+rVV10+SOC single point with band energies (8 atoms, 36 k-points, bands at 10 k-points): 7 s on 16 vCPUs (Intel Xeon).", "Together these used 9.1 vCPU-minutes."]}}